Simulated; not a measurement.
{"formula": "CaBiO3", "space_group": "R3", "property": "band gap under pressure", "method": {"name": "r²SCAN, from cells of slightly less and more volume with the shape and atoms relaxed, at 0 K", "program": "dft", "known_error": "In our tests of r²SCAN on nine mostly stiff crystals without moments, the gap's dE/d ln V was on average 1.0 eV from the measured one and its dE/dP 7 meV per GPa, though a soft crystal's error per GPa can be many times that."}, "notes": ["The slopes leave out spin–orbit coupling, which can change them.", "The remaining notes are on the crystal's structure and ground state.", "The gap in r²SCAN is typically 20 to 30% too narrow, by our tests."], "caution": "Some of these results are doubtful; see the notes after them.", "values": {"gap_slope_with_pressure_meV_per_GPa": null, "gap_slope_with_log_volume_eV": null, "least_direct_gap_slope_with_log_volume_eV": -0.42, "hydrostatic_bulk_modulus_GPa": 111}, "structure": {"cell": {"a": 5.818, "c": 15.287}, "sites": [["Ca", "3a", 0, 0, 0], ["Ca", "3a", 0, 0, 0.494], ["Bi", "3a", 0, 0, 0.2181], ["Bi", "3a", 0, 0, 0.7081], ["O", "9b", 0.0443, 0.7081, 0.7734], ["O", "9b", 0.0612, 0.3761, 0.2813]], "relaxed_in": "r²SCAN", "starting_structure": "a calculated one from the Alexandria database"}, "ground_state": {"method": "r²SCAN", "program": "dft", "energy_above_hull_meV_per_atom": 20, "band_gap_eV": 1.18, "band_gap_with_spin_orbit_eV": 1.12, "magnetic_order": "none"}, "notes_on_the_results": {"notes": ["With 2% less and more volume (steps of 0.02 in ln V), and the shape and atoms relaxed, the pressure changes by +2.35 and −2.11 GPa, which is a bulk modulus of 111 GPa. Each 1% of volume changes a by 0.21% and c by 0.58%.", "The r²SCAN gap changes by +10 meV when squeezed and by +1 meV when stretched. Those make no single slope. The squeezed side alone gives a dE/d ln V of −0.49 eV and the stretched side 0.04, and neither counts as a result.", "The least direct gap changes by +12 meV when squeezed and by −5 meV when stretched, so its dE/d ln V is −0.42 eV and its dE/dP is 3.8 meV per GPa. The two sides differ, so that slope is rough.", "A slope of under 1 eV in the volume is within the method's error, so even its sign is unsure.", "The remaining notes are on the crystal's structure and ground state.", "The crystal lies 20 meV per atom above another structure of this formula, one from OQMD in space group R3 too but with its atoms arranged differently."]}, "run_times": {"this_property": ["r²SCAN relaxation in a fixed cell, 5 runs (10 atoms, 320 k-points): from 9 s (1 step) to 30 s (6 steps) on 16 vCPUs (AMD EPYC), summing to 95 s.", "r²SCAN single point with band energies, 3 runs (10 atoms, 4×4×4 k-mesh, bands at 45 k-points): 13 s each on 4 vCPUs (AMD EPYC), summing to 39 s.", "Together these used 28 vCPU-minutes."]}}